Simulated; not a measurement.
{"formula": "NdTe", "space_group": "Fm-3m", "property": "optical response and colour of a metal", "method": {"name": "r²SCAN+rVV10", "program": "our DFT code", "known_error": "In our tests on 21 metals, its reflectance near 633 nm missed the measured one by 4 percentage points in the median, but by 19 to 28 in copper, TiN and AuAl₂, and in an earlier test by 38 in VN."}, "notes": ["The spectrum is that of independent particles, without local fields or spin–orbit coupling. The free electrons' damping isn't calculated, but taken as 0.1 eV. The transitions between bands are smeared by 0.1 eV, and their lifetimes, which would smooth peaks and dips, are left out.", "A reflectance is a flat surface's at normal incidence, and the colour is that of its mirror reflection in daylight. They and ε are means over polarisations. The film is free-standing and has that mean ε, and the sunlight is AM1.5G. The sphere is far smaller than the wavelength, and a value for a range is a mean over photon energy. The dip is the lowest clear local minimum from 390 to 750 nm, and its place is only rough.", "The 4f electrons of Nd are held in the core, so every transition from or to them is missing.", "The lowest plasmon is taken as the first energy at which ε₁ rises through zero with an ε₂ under 2, or under 5 if that zero is sharp. The strongest peak of energy loss can lie far higher. Over 8 eV ε₁ often grazes zero, so the plasmon can be many eV wide, and another zero could have counted. Its energy hasn't been tested against measurement.", "The remaining notes are on the crystal's structure and ground state.", "Only estimates put some other structures of this formula higher, so one may still be lower. They rest partly on a stored DFT result in VASP's r²SCAN+rVV10, shifted by a fit to the scale of our DFT code's r²SCAN+rVV10, and partly on a structure that a learned potential relaxed, and DFT didn't.", "Nd is calculated as trivalent, with its 4f electrons held in the core, so their moment and levels are left out. Its PAW file is pslibrary's, regenerated with an added f projector that was set by agreement with VASP.", "The ground state's values with spin–orbit coupling are our DFT code's without it, plus the changes that VASP finds in r²SCAN, since our DFT code can't add it with our PAW files that hold 4f electrons in the core."], "structure": {"cell": {"a": 6.328}, "sites": [["Nd", "4a", 0, 0, 0], ["Te", "4b", 0.5, 0.5, 0.5]], "relaxed_in": "r²SCAN+rVV10", "starting_structure": "a measured one from the Crystallography Open Database"}, "values": {"unscreened_plasma_energy_of_free_electrons_eV": 5.82, "lowest_plasmon_eV": 10.36, "interband_onset_eV": null, "reflectance_percent": {"450 nm": 13, "550 nm": 15, "633 nm": 39, "650 nm": 48}, "permittivity_at_633_nm": {"ε1": -1.3, "ε2": 2.0}, "dip_in_reflectance": {"wavelength_nm": 490, "reflectance_percent": 10}, "interband_ε2": {"0.5 eV": 2.6, "0.75 eV": 1.8, "1 eV": 1.3, "1.25 eV": 1.3, "1.5 eV": 1.3, "2 eV": 1.6, "3 eV": 2.6, "5 eV": 9.3}, "plasmonic_quality_−ε1/ε2_at_633_nm": 0.66, "colour_CIELAB": {"L*": 50, "a*": 24, "b*": 12, "C*": 27}, "sunlight_absorbed_by_an_opaque_piece_percent": 42, "daylight_through_a_10_nm_film_percent": 79, "absorption_of_a_small_sphere_in_water_um2_per_um3": {"400 to 700 nm": 26, "700 to 1350 nm": 19}, "mean_interband_ε2_from_800_to_2500_nm": 1.6}, "ground_state": {"method": "r²SCAN+rVV10", "program": "our DFT code", "energy_above_hull_meV_per_atom": 0, "magnetic_order_without_4f_moments": "none"}, "notes_on_the_results": {"notes": ["The mean ε₁ first rises through zero at 2.11 eV, but with an ε₂ of 2.2 that is too damped to count as a plasmon. With such a loss a zero counts only if its width is under a fifth of its energy, and this one's width is 0.68 eV. The lowest zero that is sharp, or has little loss, is the plasmon at 10.36 eV.", "Up to 8 eV, the mean ε₂ of the transitions between bands has local peaks of 2.0 at 2.3 eV, 9.8 at 6.1 eV and 7.9 at 7.5 eV. It is already over 1 at 0.3 eV, the lowest energy that is looked at, so no onset is given. A clear window, in which it stays under 1 just above the plasmon, is looked for only where the plasmon lies under 5 eV.", "Between 0.5 and 5 eV, a small sphere of it in water absorbs with its most prominent peak at 1.78 eV, where its cross-section for each volume is 96 μm² per μm³ and ε is −3.4 + 2.0i. The sphere's plasmon needs ε₁ near −3.5 and a small ε₂."]}, "run_times": {"this_property": ["Our DFT code, r²SCAN+rVV10 single point with independent-particle optics (2 atoms, 1,024 k-points, 23 empty bands): 20 s on 4 vCPUs (AMD EPYC)."]}}